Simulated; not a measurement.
{"material": "amorphous SiO₂/largely crystalline HfO₂ with an oxide layer of 75% Ca and 25% Li", "family": "dipole layers between amorphous silica and largely crystalline hafnia", "design": {"dopant": "Ca", "codopant": "Li", "share": 25}, "added_cations_1e14_per_cm2": {"Ca": 5.44, "Li": 1.81}, "method": "Learned potentials made this structure. NEP89 quenched the two films, and PET-MAD relaxed them, and then, with every mass set to 25 u, melted the middle of the stack at 5000 K, held it at 3200 K for 4.5 ps, cooled it to 1400 K in 9 ps and then to 100 K, and relaxed it. r²SCAN at 500 eV (PAW, Γ point, dipole correction) then relaxed it for up to 12 steps, towards 0.12 eV/Å. Atoms tagged 0 stayed where the potentials put them, and those tagged 2 moved as one body. The undoped stacks' and crystalline oxides' values were calculated beforehand in the DFT code, with the same PAW files. A threshold shift is the vacuum step of a blank, which is the same stack with a layer of HfO₂, less this stack's.", "check_against_measurements": "This method missed its check: for six elements, differences between mean shifts were 0.32 V off, where 0.25 was allowed and predicting no change gives 0.44. That supports a large change's direction, and not its size. The other quantities are unchecked. No measured shift was compared for Ca. No measured shift was compared for Li.", "limits": "There is no silicon channel, gate metal or fixed charge, and the layer was put at the interface by hand. The potentials have no explicit long-range electrostatics. PET-MAD's energies favour large dipoles more than r²SCAN's do, so it probably exaggerates differences between layers. The slab's free faces can set its gap. The melt's height is fixed by an assumed volume for each oxide, which the added thickness mostly repeats.", "note": "This is one small glass. Its step scatters from glass to glass by 0.6 to 1.2 V, depending on the layer, so only the mean of many is a prediction. A state's shares are as the DFT code divides it among the atoms, and another division would give other shares.", "zero_of_the_shifts": "The blank only adds HfO₂ to HfO₂, which should shift nothing, yet its vacuum step lies 0.26 ± 0.05 V from that of the stack with no layer, for an unknown cause. So the zero of these shifts is unsure by about that much, and those from the blank were mostly more negative than the measured ones.", "threshold_shift_of_all_cells_V": {"mean": -0.834, "standard_error": 0.082, "cells": 124, "mean_from_the_stack_with_no_layer": -0.563}, "r2SCAN": {"vacuum_step_hafnia_less_silica_eV": 0.537, "slab_gap_eV": 3.666, "highest_filled_state_shares": {"O": 0.95, "Si": 0.0, "Hf": 0.04, "Ca": 0.01, "Li": 0.0}, "lowest_empty_state_shares": {"O": 0.68, "Si": 0.29, "Hf": 0.0, "Ca": 0.01, "Li": 0.01}, "threshold_shift_V": -1.564, "largest_force_left_eV_per_angstrom": 0.113, "dopants": {"Ca": {"effective_coordination_number": 4.87, "oxygen_bond_angstrom": 2.343, "share_of_its_oxygens_on_Si": 0.36, "share_of_its_oxygens_on_Hf": 0.76}, "Li": {"effective_coordination_number": 3.61, "oxygen_bond_angstrom": 2.022, "share_of_its_oxygens_on_Si": 1.0, "share_of_its_oxygens_on_Hf": 0.0}}, "Si_O_Si_bridges": 44, "oxygens_on_one_Si": 8, "O_O_bonds": 0}, "structure_from_the_learned_potentials": {"cell_angstrom": [10.5, 10.5, 28.0], "elements": "O Si O Si O O O O O O Si O Si O O O O Si O Si O O O Si O O Si O O O O Si Si Si O O Si O Si O O O O O O O Si Si Si O Si O Si Si O Si O O O O Si O Si Si O O O O O O Si O O Hf O O O O O O O Hf O O Hf O O Hf Hf Hf Hf O O O O O Hf O O O O O Hf O Hf Hf Hf O Hf O Hf Hf O O O Hf O Hf Hf O O O O Hf O O O O O O Hf O O Hf O O Hf O O Hf Hf O O O Ca Ca O Li O O O Ca O O O Ca Ca Ca Li", "tags": "100011000101101101011011100110011111000111001110001001111000010000000100112112122211122211122211212112212121122112112112212212222112221121122211111111111111111", "positions_angstrom": [[0.704, 2.818, 10.513], [8.499, 0.38, 6.356], [6.005, 5.307, 7.948], [9.253, 5.872, 6.891], [9.123, 3.796, 11.513], [7.073, 3.924, 9.791], [2.183, 1.842, 8.136], [8.112, 10.235, 7.799], [0.698, 2.908, 6.216], [6.31, 9.146, 9.56], [9.8, 2.844, 7.063], [8.499, 6.32, 10.59], [0.994, 1.683, 9.294], [5.594, 0.103, 7.329], [3.326, 4.197, 12.43], [8.921, 1.245, 10.897], [1.512, 9.627, 7.805], [6.157, 9.03, 11.207], [10.091, 1.973, 8.4], [9.422, 7.337, 9.712], [4.502, 3.969, 9.869], [7.318, 10.379, 5.344], [6.716, 1.154, 9.528], [3.752, 4.829, 11.061], [6.745, 10.418, 11.836], [7.854, 5.862, 6.058], [1.434, 7.113, 6.042], [10.328, 1.761, 12.964], [2.671, 8.165, 9.754], [1.994, 0.681, 5.776], [9.397, 4.352, 7.429], [1.958, 6.949, 10.572], [9.954, 2.392, 11.555], [9.599, 6.422, 14.798], [4.353, 7.044, 13.807], [6.942, 7.847, 11.974], [5.011, 2.874, 6.141], [5.503, 6.865, 5.84], [4.252, 7.87, 5.848], [9.328, 8.825, 10.195], [4.63, 8.826, 11.703], [0.918, 0.356, 10.152], [9.069, 6.907, 8.154], [4.816, 9.271, 5.132], [0.4, 6.76, 10.203], [4.57, 6.258, 11.24], [7.49, 3.944, 11.36], [2.5, 8.381, 8.197], [2.096, 2.129, 6.532], [8.59, 2.023, 6.333], [4.061, 7.41, 12.306], [5.71, 4.23, 5.56], [5.738, 3.947, 8.824], [7.935, 6.589, 12.077], [7.072, 5.191, 12.319], [7.282, 1.209, 11.05], [2.394, 5.415, 10.256], [1.685, 7.072, 7.661], [0.053, 6.23, 5.923], [9.991, 10.393, 6.05], [1.025, 9.971, 6.275], [6.865, 2.525, 11.916], [6.66, 10.376, 8.511], [6.28, 5.552, 6.347], [3.852, 8.416, 7.315], [5.303, 1.534, 5.259], [3.381, 3.003, 6.107], [5.571, 2.79, 7.685], [1.128, 8.597, 5.447], [0.621, 5.961, 14.735], [5.718, 0.02, 5.706], [2.946, 6.941, 5.356], [10.008, 4.861, 17.392], [8.176, 9.123, 16.504], [6.482, 9.227, 21.048], [6.406, 8.134, 16.284], [9.91, 0.063, 16.962], [6.479, 3.98, 21.049], [8.465, 2.634, 15.593], [8.232, 3.654, 22.86], [8.232, 8.905, 22.861], [4.73, 5.094, 21.342], [1.253, 5.235, 19.237], [8.405, 5.449, 15.359], [9.991, 1.06, 18.744], [9.98, 9.228, 21.044], [1.238, 1.212, 22.807], [8.23, 10.343, 21.334], [1.315, 3.883, 17.494], [2.802, 1.119, 18.724], [8.157, 4.029, 16.988], [9.984, 1.253, 20.853], [4.732, 1.212, 22.807], [2.978, 3.981, 21.05], [4.713, 4.421, 15.351], [8.37, 7.753, 18.235], [4.732, 10.342, 21.335], [4.764, 0.405, 19.044], [1.229, 3.652, 22.868], [1.19, 10.456, 19.281], [4.906, 7.922, 18.697], [6.481, 6.504, 20.858], [2.98, 7.758, 22.439], [8.168, 5.349, 19.234], [2.98, 2.505, 22.434], [4.698, 4.177, 17.267], [9.981, 2.507, 22.435], [2.804, 5.254, 17.105], [9.966, 1.221, 15.138], [1.226, 8.905, 22.862], [1.231, 5.092, 21.342], [10.003, 6.435, 18.747], [6.709, 0.007, 17.197], [2.983, 1.258, 20.847], [8.27, 0.049, 19.289], [3.018, 6.81, 18.461], [4.726, 3.652, 22.863], [6.572, 6.743, 18.679], [4.723, 9.364, 16.924], [9.984, 3.977, 21.048], [8.224, 1.215, 22.805], [1.085, 7.598, 18.269], [1.237, 6.464, 22.811], [1.23, 10.344, 21.334], [3.336, 7.871, 16.724], [2.985, 6.508, 20.855], [2.979, 9.232, 21.052], [9.98, 6.504, 20.858], [8.233, 6.464, 22.813], [3.275, 2.697, 17.501], [6.721, 1.285, 18.706], [6.479, 1.254, 20.849], [4.732, 8.902, 22.861], [6.482, 7.756, 22.439], [8.538, 2.479, 18.4], [6.193, 2.77, 17.4], [9.981, 7.76, 22.437], [4.682, 5.333, 19.077], [2.815, 10.422, 17.163], [6.479, 2.507, 22.432], [8.233, 5.094, 21.34], [4.731, 6.461, 22.817], [8.348, 10.426, 14.902], [1.056, 2.423, 18.802], [1.222, 8.848, 16.339], [2.789, 1.25, 15.338], [6.497, 5.383, 17.172], [0.517, 4.725, 10.378], [2.363, 7.411, 12.088], [9.0, 6.83, 13.245], [0.865, 2.557, 15.974], [6.567, 1.319, 15.243], [9.532, 7.856, 15.639], [4.708, 0.089, 15.35], [0.983, 10.446, 14.522], [0.43, 10.016, 12.28], [2.816, 5.406, 14.409], [6.153, 6.199, 14.991], [9.622, 10.4, 9.425]]}, "structure_after_r2SCAN": {"cell_angstrom": [10.5, 10.5, 28.0], "elements": "O Si O Si O O O O O O Si O Si O O O O Si O Si O O O Si O O Si O O O O Si Si Si O O Si O Si O O O O O O O Si Si Si O Si O Si Si O Si O O O O Si O Si Si O O O O O O Si O O Hf O O O O O O O Hf O O Hf O O Hf Hf Hf Hf O O O O O Hf O O O O O Hf O Hf Hf Hf O Hf O Hf Hf O O O Hf O Hf Hf O O O O Hf O O O O O O Hf O O Hf O O Hf O O Hf Hf O O O Ca Ca O Li O O O Ca O O O Ca Ca Ca Li", "tags": "100011000101101101011011100110011111000111001110001001111000010000000100112112122211122211122211212112212121122112112112212212222112221121122211111111111111111", "positions_angstrom": [[0.701, 2.779, 10.509], [8.499, 0.38, 6.356], [6.005, 5.307, 7.948], [9.253, 5.872, 6.891], [9.123, 3.674, 11.567], [7.056, 3.875, 9.799], [2.183, 1.842, 8.136], [8.112, 10.235, 7.799], [0.698, 2.908, 6.216], [6.337, 9.125, 9.527], [9.8, 2.844, 7.063], [8.478, 6.247, 10.484], [0.991, 1.676, 9.28], [5.594, 0.103, 7.329], [3.295, 4.106, 12.262], [8.835, 1.225, 10.745], [1.512, 9.627, 7.805], [6.162, 8.998, 11.166], [10.091, 1.973, 8.4], [9.422, 7.312, 9.703], [4.444, 3.928, 9.759], [7.318, 10.379, 5.344], [6.601, 1.147, 9.515], [3.711, 4.793, 10.933], [6.71, 10.398, 11.822], [7.854, 5.862, 6.058], [1.434, 7.113, 6.042], [10.349, 1.432, 12.765], [2.658, 8.167, 9.749], [1.994, 0.681, 5.776], [9.397, 4.352, 7.429], [1.97, 6.924, 10.548], [9.942, 2.24, 11.475], [9.726, 5.98, 14.45], [4.528, 6.857, 13.634], [6.965, 7.812, 11.885], [5.011, 2.874, 6.141], [5.503, 6.865, 5.84], [4.252, 7.87, 5.848], [9.287, 8.807, 10.174], [4.636, 8.773, 11.625], [0.863, 0.314, 10.067], [9.069, 6.907, 8.154], [4.816, 9.271, 5.132], [0.386, 6.823, 10.299], [4.547, 6.218, 11.057], [7.499, 3.868, 11.364], [2.5, 8.381, 8.197], [2.096, 2.129, 6.532], [8.59, 2.023, 6.333], [4.116, 7.327, 12.205], [5.71, 4.23, 5.56], [5.738, 3.947, 8.824], [7.929, 6.54, 11.963], [7.052, 5.158, 12.24], [7.225, 1.185, 11.006], [2.335, 5.392, 10.177], [1.685, 7.072, 7.661], [0.053, 6.23, 5.923], [9.991, 10.393, 6.05], [1.025, 9.971, 6.275], [6.831, 2.472, 11.912], [6.66, 10.376, 8.511], [6.28, 5.552, 6.347], [3.852, 8.416, 7.315], [5.303, 1.534, 5.259], [3.381, 3.003, 6.107], [5.571, 2.79, 7.685], [1.128, 8.597, 5.447], [0.692, 5.495, 14.092], [5.718, 0.02, 5.706], [2.946, 6.941, 5.356], [10.184, 4.343, 16.831], [8.369, 8.648, 16.231], [6.632, 8.662, 20.477], [6.605, 7.515, 16.137], [10.056, -0.497, 16.533], [6.63, 3.415, 20.478], [8.545, 2.08, 15.141], [8.383, 3.089, 22.289], [8.382, 8.341, 22.29], [4.88, 4.53, 20.772], [1.408, 4.699, 18.692], [8.541, 4.946, 14.875], [10.163, 0.601, 18.246], [10.131, 8.663, 20.474], [1.389, 0.647, 22.237], [8.381, 9.778, 20.764], [1.474, 3.363, 17.04], [2.95, 0.612, 18.193], [8.284, 3.537, 16.528], [10.134, 0.689, 20.282], [4.883, 0.647, 22.236], [3.128, 3.416, 20.479], [4.859, 4.009, 14.85], [8.538, 7.286, 17.924], [4.883, 9.777, 20.764], [4.915, -0.166, 18.452], [1.379, 3.087, 22.297], [1.344, 9.934, 18.702], [4.977, 7.39, 18.273], [6.632, 5.94, 20.287], [3.131, 7.193, 21.868], [8.32, 4.792, 18.621], [3.131, 1.94, 21.864], [4.838, 3.657, 16.74], [10.132, 1.943, 21.865], [2.926, 4.736, 16.582], [10.073, 0.715, 14.775], [1.377, 8.34, 22.291], [1.381, 4.528, 20.771], [10.142, 5.936, 18.186], [6.844, -0.486, 16.641], [3.134, 0.693, 20.276], [8.428, -0.486, 18.695], [3.162, 6.261, 18.014], [4.877, 3.087, 22.292], [6.705, 6.284, 18.105], [4.829, 8.85, 16.5], [10.134, 3.412, 20.478], [8.374, 0.65, 22.234], [1.26, 7.088, 17.855], [1.388, 5.9, 22.24], [1.38, 9.779, 20.763], [3.462, 7.334, 16.244], [3.136, 5.943, 20.284], [3.13, 8.668, 20.482], [10.131, 5.939, 20.287], [8.383, 5.899, 22.242], [3.413, 2.166, 16.941], [6.875, 0.774, 18.164], [6.63, 0.69, 20.278], [4.883, 8.337, 22.29], [6.632, 7.191, 21.869], [8.683, 1.971, 17.897], [6.318, 2.255, 16.901], [10.132, 7.195, 21.866], [4.792, 4.778, 18.535], [2.968, 9.906, 16.64], [6.629, 1.942, 21.862], [8.383, 4.529, 20.769], [4.882, 5.896, 22.246], [8.536, 9.78, 14.479], [1.249, 1.93, 18.38], [1.367, 8.394, 15.997], [2.934, 0.713, 14.834], [6.628, 4.845, 16.674], [0.556, 4.695, 10.967], [2.421, 7.346, 12.058], [9.046, 6.739, 13.07], [0.954, 1.954, 15.621], [6.72, 0.684, 14.66], [9.758, 7.236, 15.523], [4.85, -0.519, 14.852], [1.103, 9.976, 14.094], [0.359, 9.639, 12.015], [2.95, 5.232, 14.257], [6.302, 5.738, 14.601], [9.606, 10.378, 9.35]]}, "run_times": ["melt and quench of 2 cells with the learned potential PET-MAD, 64 runs (159 atoms): 1,928 to 5,851 s each on 4 vCPUs (AMD EPYC, Intel Xeon).", "r²SCAN relaxation, 124 runs (159 atoms): 124 to 1,254 s each on 16 vCPUs (AMD EPYC, Intel Xeon).", "HSE06 single point, 4 runs (159 atoms): 362 to 1,818 s each on 16 vCPUs (AMD EPYC, Intel Xeon)."]}